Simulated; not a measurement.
{"formula": "HfTi3N4", "space_group": "Pm-3m", "property": "dilute substitutional solute", "of": {"solute": "O", "on_the_site_of": "N"}, "method": {"name": "r²SCAN supercell, relaxed in a fixed cell and corrected for its strain", "program": "dft", "known_error": "In pure non-magnetic metals, plain r²SCAN missed 22 measured heats of solution by 0.13 eV on average and up to 0.5, 32 changes of volume by 0.6 Å³ and up to 3.8, with transition metals' the worst, and 18 bindings with a vacancy by 0.07 eV and up to 0.2, and all three heats at saturation were 0.3 to 0.7 eV too high; no compound was checked."}, "notes": ["One atom of O took the place of one of N in a supercell of 72 atoms that repeats every 9.7 Å, and the atoms were relaxed in the fixed cell. Each of two unlike sites was calculated.", "No site between the atoms was calculated. Each relaxation kept its starting symmetry, so a lower form with less would have been missed. Zero-point motion and the entropy of vibrations are left out.", "An element's sites are numbered in the order in which the structure lists them.", "The values leave out spin–orbit coupling."], "caution": "The crystal's structure or ground state is in some doubt; see the notes after the results.", "structure": {"cell": {"a": 4.325}, "sites": [["Hf", "1a", 0, 0, 0], ["Ti", "3c", 0, 0.5, 0.5], ["N", "1b", 0.5, 0.5, 0.5], ["N", "3d", 0.5, 0, 0]], "relaxed_in": "r²SCAN", "starting_structure": "an ordered model of a disordered alloy, made by putting other elements into a structure from the Materials Project or the Crystallography Open Database and relaxing it with the learned potential PET-OMat"}, "values": {"replaces": "N", "site": ["N", "1b", 0.5, 0.5, 0.5], "heat_of_solution_from_its_element_eV": -4.79, "chemical_potential_of_the_replaced_atom_for_that_heat_from_its_element_eV": -2.92, "heat_of_solution_at_saturation_eV": 0.45, "change_of_volume_Å3_per_solute_atom": 1.6}, "ground_state": {"method": "r²SCAN", "program": "dft", "energy_above_hull_meV_per_atom": 37, "magnetic_order": "none"}, "notes_on_the_results": {"notes": ["Its heat of solution on N1 is −4.79 eV, counted from O₂ molecules, so dissolving it gives off heat. That is for the growth of the host that favours the solute most, with a chemical potential, counted from the element at 0 K, of −2.92 eV for N, in equilibrium with solid HfN from OQMD and solid Ti₆N₅ from Alexandria. It would be −4.48 eV on N2. At saturation the heat on N1 is 0.45 eV, with chemical potentials, counted from the elements at 0 K, of −5.24 eV for O and −2.92 eV for N, in equilibrium with solid HfN from OQMD, solid HfO₂ from the Materials Project and solid Ti₆N₅ from Alexandria. That heat depends on how stable solid HfN and solid Ti₆N₅ really are, for which only a predicted structure was used. The higher that is, the less dissolves there. The other elements' sites weren't calculated, and may be cheaper. The host lies 37 meV per atom above its competing phases, which set the chemical potentials. Its own atoms' are on average that much higher, and one element's may be several times that, which would shift the heats.", "Relaxing moves the nearest atoms: 6 Ti by 0.13 Å outwards on average. By the cell's stress and the host's bulk modulus, each atom of O would swell the crystal by 1.6 Å³, or 15% of a mean atom's volume. No moment was put on the solute.", "The remaining notes are on the crystal's structure and ground state.", "Another structure of this formula, one from Alexandria in space group Cmmm, lies 6 meV per atom below the crystal."]}, "run_times": {"this_property": ["Choice of a supercell: 2 s on 16 vCPUs (AMD EPYC).", "r²SCAN single point, 7 runs: from 27 s (8 atoms, 1,944 k-points) to 3.5 min (72 atoms, 6×6×6 k-mesh) on 16 vCPUs (AMD EPYC), summing to 8.3 min.", "r²SCAN relaxation in a fixed cell, 4 runs (72 atoms, 3×3×3 k-mesh): from 22 s (5 steps) to 64 s (7 steps) on 16 vCPUs (AMD EPYC), summing to 2.9 min.", "Together these used 3.0 vCPU-hours.", "Its runs, timed or not, include those on the perfect crystal, but not any shared ones behind its elements' energies and its competing phases."]}}